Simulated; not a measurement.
{"material": "amorphous SiO₂/largely crystalline HfO₂ with an oxide layer of Th, at 3.6×10¹⁴ cations/cm²", "family": "thinner and thicker dipole layers between amorphous silica and largely crystalline hafnia", "design": {"dopant": "Th", "codopant": null, "share": 50, "cations": 4}, "added_cations_1e14_per_cm2": {"Th": 3.63}, "method": "Learned potentials made this structure. NEP89 quenched the two films, and PET-MAD relaxed them, and then, with every mass set to 25 u, melted the middle of the stack at 5000 K, held it at 3200 K for 4.5 ps, cooled it to 1400 K in 9 ps and then to 100 K, and relaxed it. r²SCAN at 500 eV (PAW, Γ point, dipole correction) then relaxed it for up to 12 steps, towards 0.12 eV/Å. Atoms tagged 0 stayed where the potentials put them, and those tagged 2 moved as one body. The undoped stacks' and crystalline oxides' values were calculated beforehand in the DFT code, with the same PAW files. A threshold shift is the vacuum step of a blank, which is the same stack with a layer of HfO₂, less this stack's. The blank's layer has as many cations as this one. What HSE06 adds to the blank is taken from a blank with eight. No cell was tested for whether bonds still join the silica to the hafnia.", "check_against_measurements": "At this dose the method failed its check. With La, Al and Y, mean shifts from the blank were 0.165 V off, where predicting no shift gives 0.166, though the three came out in the measured order. From the stack with no layer, which wasn't the check's zero, they were 0.05 V off. The measured values were interpolated or scaled from other doses, and the other elements and quantities are unchecked at this one. No measured shift was compared for Th.", "limits": "There is no silicon channel, gate metal or fixed charge, and the layer was put at the interface by hand. The potentials have no explicit long-range electrostatics. PET-MAD's energies favour large dipoles more than r²SCAN's do, so it probably exaggerates differences between layers. The slab's free faces can set its gap. The melt's height is fixed by an assumed volume for each oxide, which the added thickness mostly repeats.", "note": "This is one small glass. Its step scatters from glass to glass by 0.6 to 1.2 V, depending on the layer, so only the mean of many is a prediction. A state's shares are as the DFT code divides it among the atoms, and another division would give other shares.", "zero_of_the_shifts": "The blank only adds HfO₂ to HfO₂, which should shift nothing, yet its vacuum step lies 0.21 ± 0.05 V from that of the stack with no layer, for an unknown cause. So the zero of these shifts is unsure by about that much, and those from the blank were mostly more negative than the measured ones.", "threshold_shift_of_all_cells_V": {"mean": -0.391, "standard_error": 0.071, "cells": 128, "mean_from_the_stack_with_no_layer": -0.178}, "r2SCAN": {"vacuum_step_hafnia_less_silica_eV": -1.221, "slab_gap_eV": 4.173, "highest_filled_state_shares": {"O": 0.95, "Si": 0.01, "Hf": 0.04, "Th": 0.0}, "lowest_empty_state_shares": {"O": 0.4, "Si": 0.0, "Hf": 0.59, "Th": 0.0}, "threshold_shift_V": 0.562, "largest_force_left_eV_per_angstrom": 0.092, "dopants": {"Th": {"effective_coordination_number": 5.34, "oxygen_bond_angstrom": 2.315, "share_of_its_oxygens_on_Si": 0.58, "share_of_its_oxygens_on_Hf": 0.53}}, "Si_O_Si_bridges": 38, "oxygens_on_one_Si": 20, "O_O_bonds": 0}, "structure_from_the_learned_potentials": {"cell_angstrom": [10.5, 10.5, 28.0], "elements": "O O Si O O Si O O O O Si Si O Si O O Si Si Si O Si O O O Si Si O O O O Si Si O O O O Si O O O O O Si O Si Si O Si O O O O Si O O O O O O O O Si O Si Si Si O O Si O O O O O Hf O O O O O O Hf Hf Hf Hf O Hf Hf O O O O O O O Hf O Hf O O O O O O Hf O Hf Hf O O Hf O Hf O O O O O Hf Hf Hf O O Hf O O O Hf O O O Hf Hf O O Hf O O O O Hf Hf O O Th O O Th O O O O Th O O Th", "tags": "100111001101111001110010100101000110100000010100001100010110011111110101211221212111122111112222212112211222112221221111111122221112212212112222111111111111", "positions_angstrom": [[5.084, 9.488, 15.232], [4.109, 6.675, 7.345], [1.584, 4.051, 7.869], [9.403, 9.857, 12.061], [6.761, 5.711, 11.534], [1.469, 4.394, 11.106], [2.352, 7.379, 5.592], [8.678, 5.124, 7.486], [4.054, 1.726, 10.136], [8.733, 3.448, 9.58], [1.629, 8.667, 6.313], [7.335, 5.943, 13.09], [10.43, 9.086, 9.803], [1.475, 9.046, 9.419], [6.476, 9.641, 12.403], [1.655, 8.47, 7.939], [7.398, 9.168, 8.402], [3.842, 8.283, 10.946], [9.358, 10.074, 10.476], [4.98, 2.321, 15.201], [3.836, 0.393, 6.17], [2.869, 3.189, 7.401], [1.494, 5.704, 12.017], [0.127, 3.354, 7.704], [5.475, 2.656, 16.703], [7.943, 5.652, 6.122], [7.91, 9.407, 5.302], [5.742, 1.141, 17.359], [6.96, 10.434, 7.481], [4.394, 9.61, 10.09], [5.672, 6.67, 7.765], [6.789, 10.482, 5.861], [5.194, 10.15, 5.62], [4.668, 2.406, 12.632], [3.722, 8.551, 12.534], [5.534, 3.272, 6.527], [2.126, 0.071, 15.476], [0.074, 8.82, 5.825], [6.182, 8.06, 8.461], [6.534, 6.389, 6.434], [7.602, 4.289, 5.249], [2.514, 9.981, 5.918], [3.943, 3.288, 6.171], [2.075, 0.065, 9.473], [9.007, 8.393, 6.027], [8.516, 0.726, 15.407], [3.984, 0.674, 7.776], [2.973, 6.073, 6.339], [8.116, 2.613, 7.152], [3.692, 1.853, 5.416], [0.087, 3.498, 11.415], [1.689, 4.393, 9.494], [9.042, 3.619, 8.0], [3.614, 4.779, 5.517], [7.008, 1.477, 5.216], [4.65, 6.914, 10.552], [8.846, 6.849, 5.475], [2.617, 3.383, 11.735], [8.607, 2.293, 12.142], [8.65, 8.45, 7.626], [5.913, 5.393, 8.733], [3.665, 0.379, 9.34], [9.767, 1.115, 10.111], [9.372, 2.542, 10.758], [4.106, 2.905, 11.22], [5.598, 5.593, 10.391], [2.297, 8.089, 10.422], [4.821, 4.21, 10.654], [7.038, 2.917, 5.986], [7.91, 9.691, 9.831], [1.665, 5.462, 7.09], [8.056, 7.377, 13.226], [0.358, 5.967, 22.777], [1.494, 3.376, 17.382], [2.9, 4.208, 18.58], [7.998, 7.708, 20.769], [5.278, 0.713, 20.964], [7.244, 0.556, 14.469], [8.043, 2.456, 22.723], [1.352, 8.851, 18.06], [0.353, 2.467, 22.782], [5.124, 9.465, 17.187], [2.787, 7.586, 18.649], [9.629, 3.346, 13.534], [7.771, 7.755, 18.559], [0.351, 9.469, 22.784], [6.751, 4.207, 22.35], [10.2, 9.622, 17.339], [8.59, 0.776, 17.07], [9.258, 2.17, 15.167], [0.982, 3.591, 14.15], [9.172, 5.979, 19.105], [7.999, 4.205, 20.765], [8.043, 9.453, 22.729], [5.278, 4.212, 20.96], [1.5, 7.718, 22.355], [0.028, 0.715, 20.966], [2.552, 0.615, 18.679], [2.748, 7.724, 20.768], [6.604, 2.671, 19.191], [0.715, 0.658, 16.058], [7.998, 0.704, 20.77], [5.278, 7.716, 20.962], [9.168, 2.482, 18.994], [7.809, 4.197, 18.6], [0.026, 7.717, 20.968], [4.163, 2.463, 21.25], [6.749, 7.708, 22.353], [6.237, 5.801, 14.271], [6.744, 5.929, 18.337], [1.498, 0.717, 22.358], [8.048, 5.952, 22.724], [9.414, 2.462, 21.252], [9.324, 7.74, 17.181], [5.602, 2.461, 22.777], [2.794, 9.469, 22.728], [3.508, 2.341, 19.121], [2.721, 1.023, 14.308], [10.381, 5.993, 17.243], [8.096, 9.295, 13.389], [10.322, 2.377, 17.23], [3.176, 0.182, 16.783], [3.446, 5.612, 14.725], [7.394, 0.933, 18.801], [2.749, 4.215, 20.764], [2.799, 5.968, 22.719], [2.796, 2.47, 22.726], [9.416, 5.961, 21.251], [1.93, 9.054, 14.969], [6.559, 9.55, 18.748], [3.974, 7.706, 17.066], [9.412, 9.464, 21.255], [6.747, 0.708, 22.355], [9.128, 9.493, 19.059], [5.605, 5.961, 22.774], [4.166, 5.964, 21.246], [1.571, 5.937, 18.31], [0.028, 4.212, 20.966], [0.634, 6.375, 15.448], [6.751, 3.679, 16.776], [1.503, 4.215, 22.353], [4.161, 9.465, 21.253], [5.601, 9.46, 22.781], [2.749, 0.722, 20.771], [3.128, 3.361, 14.335], [9.234, 9.768, 15.193], [8.532, 4.892, 13.415], [5.498, 6.005, 16.334], [4.278, 3.84, 17.082], [6.577, 7.972, 16.846], [3.818, 9.484, 19.081], [3.97, 5.9, 19.124], [4.964, 0.166, 13.499], [9.376, 4.265, 17.098], [0.633, 0.877, 18.442], [1.974, 7.079, 13.897]]}, "structure_after_r2SCAN": {"cell_angstrom": [10.5, 10.5, 28.0], "elements": "O O Si O O Si O O O O Si Si O Si O O Si Si Si O Si O O O Si Si O O O O Si Si O O O O Si O O O O O Si O Si Si O Si O O O O Si O O O O O O O O Si O Si Si Si O O Si O O O O O Hf O O O O O O Hf Hf Hf Hf O Hf Hf O O O O O O O Hf O Hf O O O O O O Hf O Hf Hf O O Hf O Hf O O O O O Hf Hf Hf O O Hf O O O Hf O O O Hf Hf O O Hf O O O O Hf Hf O O Th O O Th O O O O Th O O Th", "tags": "100111001101111001110010100101000110100000010100001100010110011111110101211221212111122111112222212112211222112221221111111122221112212212112222111111111111", "positions_angstrom": [[4.933, 9.225, 15.02], [4.109, 6.675, 7.345], [1.584, 4.051, 7.869], [9.366, 9.896, 12.009], [6.812, 5.547, 11.414], [1.404, 4.278, 11.085], [2.352, 7.379, 5.592], [8.678, 5.124, 7.486], [4.033, 1.719, 10.082], [8.686, 3.445, 9.556], [1.629, 8.667, 6.313], [7.38, 5.798, 12.949], [10.432, 9.032, 9.815], [1.472, 9.013, 9.421], [6.384, 9.25, 12.24], [1.655, 8.47, 7.939], [7.398, 9.168, 8.402], [3.841, 8.214, 10.908], [9.372, 10.072, 10.422], [4.878, 1.893, 15.014], [3.836, 0.393, 6.17], [2.869, 3.189, 7.401], [1.407, 5.605, 11.958], [0.127, 3.354, 7.704], [5.362, 2.269, 16.505], [7.943, 5.652, 6.122], [7.91, 9.407, 5.302], [5.577, 0.749, 17.158], [6.96, 10.434, 7.481], [4.379, 9.598, 10.121], [5.672, 6.67, 7.765], [6.789, 10.482, 5.861], [5.194, 10.15, 5.62], [4.618, 2.284, 12.575], [3.649, 8.427, 12.492], [5.534, 3.272, 6.527], [1.946, -0.226, 15.236], [0.074, 8.82, 5.825], [6.182, 8.06, 8.461], [6.534, 6.389, 6.434], [7.602, 4.289, 5.249], [2.514, 9.981, 5.918], [3.943, 3.288, 6.171], [2.067, 0.033, 9.492], [9.007, 8.393, 6.027], [8.372, 0.405, 15.212], [3.984, 0.674, 7.776], [2.973, 6.073, 6.339], [8.116, 2.613, 7.152], [3.692, 1.853, 5.416], [0.026, 3.38, 11.369], [1.672, 4.352, 9.488], [9.042, 3.619, 8.0], [3.614, 4.779, 5.517], [7.008, 1.477, 5.216], [4.683, 6.873, 10.546], [8.846, 6.849, 5.475], [2.547, 3.273, 11.71], [8.486, 2.155, 11.986], [8.65, 8.45, 7.626], [5.913, 5.393, 8.733], [3.65, 0.354, 9.332], [9.794, 1.088, 9.976], [9.32, 2.47, 10.666], [4.056, 2.863, 11.202], [5.583, 5.526, 10.363], [2.318, 8.012, 10.35], [4.725, 4.197, 10.652], [7.038, 2.917, 5.986], [7.909, 9.698, 9.819], [1.665, 5.462, 7.09], [8.285, 7.132, 12.937], [0.15, 5.572, 22.519], [1.422, 2.916, 17.118], [2.756, 3.823, 18.338], [7.791, 7.314, 20.51], [5.07, 0.318, 20.705], [7.136, 0.272, 14.23], [7.835, 2.062, 22.465], [1.132, 8.355, 17.759], [0.145, 2.072, 22.524], [4.943, 9.102, 16.949], [2.61, 7.188, 18.377], [9.501, 3.096, 13.452], [7.595, 7.393, 18.31], [0.143, 9.075, 22.526], [6.543, 3.813, 22.092], [10.032, 9.24, 17.075], [8.419, 0.419, 16.86], [9.097, 1.851, 15.0], [0.843, 3.28, 14.063], [9.014, 5.609, 18.866], [7.791, 3.811, 20.507], [7.835, 9.058, 22.471], [5.07, 3.818, 20.702], [1.293, 7.324, 22.096], [-0.18, 0.32, 20.708], [2.382, 0.268, 18.435], [2.541, 7.329, 20.51], [6.445, 2.308, 18.91], [0.544, 0.387, 15.799], [7.791, 0.31, 20.512], [5.07, 7.321, 20.704], [9.018, 2.114, 18.758], [7.674, 3.825, 18.337], [-0.182, 7.323, 20.71], [3.955, 2.069, 20.991], [6.541, 7.314, 22.095], [6.22, 5.84, 14.068], [6.6, 5.551, 18.09], [1.291, 0.323, 22.1], [7.84, 5.558, 22.465], [9.206, 2.067, 20.994], [9.112, 7.369, 16.904], [5.394, 2.066, 22.519], [2.586, 9.074, 22.47], [3.368, 1.96, 18.891], [2.601, 0.686, 14.069], [10.236, 5.67, 17.007], [8.046, 9.033, 13.154], [10.188, 2.013, 16.996], [2.98, -0.164, 16.549], [3.458, 5.234, 14.62], [7.214, 0.546, 18.561], [2.542, 3.821, 20.506], [2.591, 5.573, 22.46], [2.588, 2.076, 22.468], [9.208, 5.567, 20.993], [1.651, 8.772, 14.781], [6.372, 9.172, 18.536], [3.769, 7.339, 16.766], [9.204, 9.07, 20.997], [6.54, 0.313, 22.097], [8.953, 9.1, 18.807], [5.398, 5.567, 22.516], [3.958, 5.57, 20.988], [1.413, 5.503, 18.09], [-0.18, 3.818, 20.708], [0.638, 6.063, 15.306], [6.632, 3.3, 16.521], [1.296, 3.82, 22.094], [3.954, 9.07, 20.995], [5.393, 9.066, 22.523], [2.541, 0.327, 20.513], [2.972, 3.012, 14.334], [9.077, 9.439, 15.006], [8.425, 4.648, 13.422], [5.363, 5.672, 16.093], [4.139, 3.424, 16.837], [6.387, 7.625, 16.626], [3.606, 9.095, 18.818], [3.817, 5.515, 18.849], [4.92, -0.033, 13.311], [9.285, 3.916, 16.85], [0.462, 0.444, 18.194], [2.047, 6.826, 13.822]]}, "run_times": ["melt and quench of 2 cells with the learned potential PET-MAD, 64 runs (156 atoms): 2,173 to 4,870 s each on 4 vCPUs (AMD EPYC, Intel Xeon).", "r²SCAN relaxation, 128 runs (156 atoms): 116 to 802 s each on 16 vCPUs (AMD EPYC, Intel Xeon).", "HSE06 single point, 4 runs (156 atoms): 356 to 681 s each on 16 vCPUs (AMD EPYC, Intel Xeon)."]}